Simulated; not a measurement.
{"formula": "CoAs3", "space_group": "Im-3", "property": "point defect", "of": {"defect": "C on As's site"}, "method": {"name": "HSE06 supercell at one k-point, with the atoms held where r²SCAN left them after a search in PBEsol, and corrected for its size", "program": "VASP 6.6.1, with our DFT code for the band gap and the permittivities, and pydefect 0.10.1 for the correction"}, "notes": ["This method can miss carriers that trap themselves on low-spin Co in its oxides, so it may miss one on Co here, and a shallow level may in truth be deep.", "A shallow level's depth isn't the hybrid's own, since the model takes its mass and permittivity from the study in r²SCAN. HSE06 may make the gap of a non-magnetic compound of Co far too wide, as it does pyrite's by over 1 eV, so levels may lie nearer one edge or both than is given."], "caution": "Some of these results are doubtful; see the notes after them.", "structure": {"cell": {"a": 8.2}, "sites": [["Co", "8c", 0.25, 0.25, 0.25], ["As", "24g", 0, 0.1507, 0.3417]], "relaxed_in": "r²SCAN", "starting_structure": "a measured one from the Crystallography Open Database"}, "values": {"host_band_gap_eV": 0.61, "stable_charges": [0, -1], "transition_levels": [{"charges": "0/-1", "above_valence_band_eV": 0.0, "below_conduction_band_eV": 0.61, "kind": "shallow acceptor"}]}, "ground_state": {"method": "r²SCAN", "program": "our DFT code", "energy_above_hull_meV_per_atom": 0, "magnetic_order": "none"}, "notes_on_the_results": {"notes": ["Charges from +1 to −1 were calculated, in a supercell of 64 atoms whose images lie 11.6 Å apart. There, at one mean-value k-point, away from Γ, VASP relaxed nine defect structures with PBEsol, and then, with r²SCAN, the best at each charge that the defect held. A relaxation stops, often at its first step in the second functional, once it is predicted to gain under 4 meV more in the first or 8 meV in the second, and that gain is counted. One that runs out of steps may have up to 50 meV left. The size correction (after Kumagai and Oba) uses a static permittivity of 24, from our DFT code's perturbation theory with r²SCAN. That functional gives this crystal a direct gap of only 0.18 eV, so the permittivity is a rough one, from a coarse k-mesh that avoids the points of high symmetry.", "VASP then ran HSE06 on two of the defect's structures and on the perfect cell, with the atoms held. Those are the states that were stable in r²SCAN or might become so, and the hybrid hasn't tested any other charge. The valence-band top is the perfect cell's highest level, moved by r²SCAN's step from its k-point to the true top, and the gap of 0.6 eV is HSE06's by our DFT code.", "As the Fermi level rises through the gap, the defect's charge goes from 0 to −1. (0/−1) is shallow: no deeper state of its hole was found, and a hydrogen-like model with a calculated band mass of 0.1 free-electron masses binds it by under 0.01 eV. No positive state was found to be stable in the gap.", "Counting from the valence-band top, the study from r²SCAN's energies, in the same gap, has (0/−1) shallow, under 0.01 eV from the valence-band top by a hydrogen-like model.", "At a charge of −1, it has 2 As at 2.15 to 2.29 Å and 2 Co at 2.19 Å, where As had 2 Co at 2.33 Å and 2 As at 2.47 to 2.60 Å.", "With so narrow a gap in r²SCAN the bands are far from parabolic, so the band mass is rough, and so is a shallow level's depth. Only the nearest neighbours are listed, so longer bonds may be left out.", "The remaining notes are on the crystal's structure and ground state.", "In r²SCAN, a gap as narrow as this crystal's is often half the real one, or less."], "on_the_method": {"known_error": "Only two deep acceptors' levels were checked, which were 0.06 and 0.13 eV deeper than measured."}}, "run_times": {"this_property": ["Our DFT code, r²SCAN single point (16 atoms, 32 k-points): 14 s on 4 vCPUs (Intel Xeon Platinum 8175M).", "Our DFT code, HSE06 single point with band energies, 2 runs (16 atoms, 4×4×4 k-mesh): 55 s (bands at 2 k-points) and 2.3 min (bands at 1 k-point) on 16 vCPUs.", "Our DFT code, r²SCAN single point with band energies (16 atoms, 4×4×4 k-mesh, bands at 4 k-points): 8 s on 4 vCPUs (Intel Xeon 6975P-C).", "Our DFT code, r²SCAN DFPT permittivity and Born charges with their ground state (16 atoms, 3×3×3 k-mesh): 26 min on 4 vCPUs (Intel Xeon 6975P-C).", "Our DFT code, r²SCAN DFPT Γ-point phonons with their ground state (16 atoms, 3×3×3 k-mesh): 93 min on 4 vCPUs (Intel Xeon Platinum 8124M).", "pydefect, finite-size charge corrections, 9 runs: 2 to 3 s each on 4 vCPUs, summing to 22 s.", "Its runs, timed or not, include those on the perfect crystal, and the semilocal search for the defect's structures."]}}